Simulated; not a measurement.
{"formula": "EuRu4B4", "space_group": "I4_1/acd", "property": "Mössbauer parameters", "of": {"nucleus": "151Eu"}, "method": {"name": "r²SCAN", "program": "dft", "known_error": "In our tests its isomer shifts missed 26 measured ones by 1.3 mm/s on average, of a range of 14."}, "notes": ["The parameters are for atoms at rest. Velocities are for the γ ray of 21.54 keV. The coupling is eQVzz, for the ground level's tabulated quadrupole moment Q of +903 mb (Stone, IAEA, INDC(NDS)-0833, 2021).", "The isomer shift is against EuF₃, from the density at the nucleus by a straight line that is fitted to the measured shifts of 26 sites. It spreads the shifts of Eu(II) about half as widely again as they are measured. For Eu(III) it has held only in oxides and a fluoride. Beside Cl and Br, r²SCAN left that ion partly divalent, and its shift 4 mm/s too low. We haven't compared this nucleus's calculated couplings with measured ones.", "Spin–orbit coupling is left out, which can move the gradients at and beside Eu. In our tests it moved some heavy elements' by next to nothing, and Bi's in Bi₂Se₃ by over half.", "The gradients are those of the magnetic state, whose order, uneven filling of the orbitals or slight distortion can give a site a gradient or an asymmetry that the structure's symmetry forbids.", "In a metal, Eu that is really trivalent or of intermediate valence can come out too nearly divalent, with a shift that is several mm/s too low.", "The remaining notes are on the crystal's structure and ground state.", "A real form can lie above another if it is made at high pressure or temperature. DFT can also misrank two forms, as r²SCAN puts rutile above anatase, and hcp Co above bcc.", "r²SCAN puts Eu's filled 4f levels too high, which narrows the gap of a compound of divalent Eu or closes it, and its volume can be 5% too small. It also binds trivalent Eu too weakly, by about 0.6 eV for each Eu atom beyond its usual error, in our test against measurement.", "r²SCAN can choose the wrong magnetic order in a metal."], "caution": "The crystal's structure or ground state is in some doubt; see the notes after the results.", "values": {"sites": {"Eu": {"isomer_shift_mm_per_s": -3.2, "quadrupole_coupling_mm_per_s": null}}}, "structure": {"origin_choice": 2, "cell": {"a": 7.491, "c": 15.041}, "sites": [["Eu", "8b", 0, 0.25, 0.125], ["Ru", "32g", 0.1148, 0.1033, 0.437], ["B", "32g", 0.1416, 0.0834, 0.2937]], "relaxed_in": "r²SCAN", "starting_structure": "a calculated one from the Materials Project"}, "ground_state": {"method": "r²SCAN", "program": "dft", "energy_above_hull_meV_per_atom": 59, "magnetic_order": "ferromagnetic", "kind_of_order_is_decided_in_this_method": false}, "notes_on_the_results": {"notes": ["At Eu the calculation gives a quadrupole coupling eQVzz of ±4.78 mm/s, from Vzz = ±3.80 and η = 1.00, with Vzz in 10²¹ V/m².", "No quadrupole coupling is given as a value, since the f shell isn't half full, and this calculation can't be relied on for which of its orbitals are filled.", "No hyperfine field is given, since in our tests at Eu and Gd its contact part was 3 to 8 times the whole measured field.", "The remaining notes are on the crystal's structure and ground state.", "Another structure of this formula, one built by analogy with a form of LaRu₄B₄, in space group P4_2/n, lies 50 meV per atom below the crystal.", "The magnetic order is undecided, since the lowest states are too close to rank with confidence."]}, "run_times": {"this_property": ["r²SCAN single point with electric field gradients, 2 runs (36 atoms, spin-polarised): 73 s (147 k-points) and 88 s (245 k-points) on 16 vCPUs."]}}